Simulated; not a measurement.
{"material": "CaSnO₃/K₀.₅Ag₀.₅TaO₃ on CaSnO₃(001)", "family": "junctions of perovskite oxides", "design": {"substrate": "CaSnO3", "face": "001", "first": "CaSnO3", "second": "K0.5Ag0.5TaO3"}, "junction": "CaSnO₃/K₀.₅Ag₀.₅TaO₃ on CaSnO₃(001)", "structure": "perovskite", "substrate": "CaSnO₃", "face": "(001)", "method": {"program": "dft", "version": "0.2.0 for most permittivities and relaxations of superlattices", "settings": "PAW at 520 eV. Each layer is relaxed in r²SCAN as a strained bulk crystal. Its band edges are those of a dielectric-dependent hybrid, which is PBE0 with its share of exact exchange set once to the inverse of the layer's electronic permittivity in r²SCAN. r²SCAN adds the shifts from a finer k-mesh and from spin–orbit coupling. The potentials at the atoms of an r²SCAN superlattice line up the two layers, whose middles are held while the interfaces relax, and the barriers are the mean of its two interfaces'."}, "check_against_measurements": {"summary": "The barrier for holes was compared with five measured junctions (Schafranek et al., 2011; Treske et al., 2015; Baniecki et al., 2017; Kim et al., 2019; Hoffmann et al., 2026), which are too few for a verdict. Two of the five are photoemission values that their authors think 0.3 and 0.4 eV too small, and two more junctions were left out since laboratories disagree. Its mean error was 0.58 eV in a value, more than the measured values' mean size of 0.34 eV, and 0.43 eV in a change between two junctions, which beats predicting no change (0.73 eV) only through one of the five. Two barriers calculated as 1.1 eV were measured as 0.16 and 0.30 eV, and one calculated as −0.54 eV as 0.15 eV. HSE06, which hadn't been chosen beforehand, did better on the same five, with 0.37 eV in a value and 0.16 eV in a change. The barrier for electrons did worse than predicting no change, with a mean error of 1.2 eV on six junctions, whose values were derived from valence offsets and gaps, or from tunnelling fits that their authors call underestimates (Kim et al., 2017 and 2019; Cho et al., 2021). Alloys and the gaps are unchecked.", "properties": {"barrier for holes": {"bar": "missed, with too few cases, an error in a change of 0.43 eV, against a bar of 0.35 and 0.73 for predicting no change, and an error in a value of 0.58 eV, against a bar of 0.17", "least_change_taken_as_resolved": "0.75 eV"}}, "failed": {"barrier for electrons": "an error in a change of 0.83 eV, against a bar of 0.13 and 0.27 for predicting no change"}}, "warnings": "An alloy is one small ordered cell, the interfaces are undoped, and the atoms don't vibrate. Whether a layer could be grown, or would relax its strain, separate or take another structure, is untested. Each bulk layer keeps a centre of inversion, so a ferroelectric is calculated unpolarised. The superlattice's free planes can polarise. In five junctions with a titanate, barring their moves in the plane changed the r²SCAN line-up by up to 0.05 eV. Relaxed in the DFT code's r²SCAN, eleven alloys' lattice constants lay from 0.1% below to 0.8% above the interpolated ones, so an alloy's strains can be out by that much. Two B cations in equal amounts are in rock-salt order, whose gap may be far from a random alloy's. The layers share an AO plane at one interface and a BO₂ plane at the other, and the barriers are the mean of the two. Those planes leave no charge even where the cations' valences differ, so any electron gas is left out.", "definitions": "The barrier for electrons is the second layer's conduction edge less the first's, and that for holes is the first's valence edge less the second's. Of the four methods, the last is the result, and the only one that the check against measurements speaks of. The substrate only sets the lattice in the plane. Strain is positive under tension, against a lattice that in an alloy is interpolated linearly between calculated ones.", "barriers_from_the_first_layer_into_the_second_eV": {"r²SCAN": {"electrons": -0.342, "holes": -0.387}, "HSE06": {"electrons": -0.21, "holes": -0.47}, "dielectric-dependent hybrid": {"electrons": -0.37, "holes": -0.867}, "that hybrid with spin–orbit coupling": {"electrons": -0.515, "holes": -0.877}}, "calculated_alignment": "straddling (type I)", "layers": [{"material": "CaSnO₃", "is_an_ordered_model_of_an_alloy": false, "strains_along_the_cell_vectors_in_the_plane_percent": [0.0, 0.0], "principal_strains_in_the_plane_percent": [0.0, 0.0], "strain_along_the_growth_percent": -0.08, "mean_bonds_A": {"Sn–O": 2.063}, "mean_B_O_B_angles_degrees": {"in the plane": 147.4, "across the plane": 145.7}, "electronic_permittivity_r2scan": 3.93, "share_of_exact_exchange": 0.255, "orbitals_of_the_edges_r2scan": {"valence": {"O 2p": 0.989, "Ca 3p": 0.005}, "conduction": {"O 2s": 0.246, "O 2p": 0.224, "Sn 5s": 0.386, "Ca 3s": 0.007, "Ca 4s": 0.138}}, "gap_eV": {"r²SCAN": 3.287, "HSE06": 4.21, "dielectric-dependent hybrid": 4.982, "that hybrid with spin–orbit coupling": 4.986}, "structure_before_relaxing_A": {"symbols": ["O", "O", "O", "O", "O", "O", "O", "O", "O", "O", "O", "O", "Sn", "Sn", "Sn", "Sn", "Ca", "Ca", "Ca", "Ca"], "cell": [[5.593, 0.0, 0.0], [0.0, 5.593, 0.0], [0.0, 0.0, 7.909]], "positions": [[1.258425, 1.538075, -0.197742], [4.054925, 1.258425, 0.197742], [1.538075, 4.334575, -0.197742], [4.334575, 4.054925, 0.197742], [0.279625, 0.0, 1.97725], [2.516875, 2.7965, 1.97725], [1.258425, 1.538075, 4.152242], [4.054925, 1.258425, 3.756758], [1.538075, 4.334575, 4.152242], [4.334575, 4.054925, 3.756758], [-0.279625, 0.0, 5.93175], [3.076125, 2.7965, 5.93175], [0.0, 0.0, 0.0], [2.7965, 2.7965, 0.0], [0.0, 0.0, 3.9545], [2.7965, 2.7965, 3.9545], [2.7965, 0.0, 1.97725], [0.0, 2.7965, 1.97725], [2.7965, 0.0, 5.93175], [0.0, 2.7965, 5.93175]]}, "structure_after_relaxing_A": {"symbols": ["O", "O", "O", "O", "O", "O", "O", "O", "O", "O", "O", "O", "Sn", "Sn", "Sn", "Sn", "Ca", "Ca", "Ca", "Ca"], "cell": [[5.593, 0.0, 0.0], [0.0, 5.593, 0.0], [0.0, 0.0, 7.902447]], "positions": [[1.115917, 1.671458, 7.477641], [3.912417, 1.125042, 0.424807], [1.680583, 4.467958, 7.477641], [4.477083, 3.921542, 0.424807], [0.5728, 0.207609, 1.975612], [2.2237, 3.004109, 1.975612], [1.115917, 1.671458, 4.376031], [3.912417, 1.125042, 3.526417], [1.680583, 4.467958, 4.376031], [4.477083, 3.921542, 3.526417], [5.0202, -0.207609, 5.926836], [3.3693, 2.588891, 5.926836], [0.0, 0.0, 0.0], [2.7965, 2.7965, 0.0], [-0.0, 0.0, 3.951224], [2.7965, 2.7965, 3.951224], [2.860083, -0.270227, 1.975612], [-0.063583, 2.526273, 1.975612], [2.732917, 0.270227, 5.926836], [0.063583, 3.066727, 5.926836]]}}, {"material": "K₀.₅Ag₀.₅TaO₃", "is_an_ordered_model_of_an_alloy": true, "strains_along_the_cell_vectors_in_the_plane_percent": [-0.09, -0.09], "principal_strains_in_the_plane_percent": [-0.09, -0.09], "strain_along_the_growth_percent": 0.58, "mean_bonds_A": {"Ta–O": 1.982}, "mean_B_O_B_angles_degrees": {"in the plane": 179.9, "across the plane": 180.0}, "electronic_permittivity_r2scan": 5.3, "share_of_exact_exchange": 0.189, "orbitals_of_the_edges_r2scan": {"valence": {"O 2p": 0.819, "Ag 4d": 0.179}, "conduction": {"Ta 5d": 1.0}}, "gap_eV": {"r²SCAN": 2.558, "HSE06": 3.53, "dielectric-dependent hybrid": 3.744, "that hybrid with spin–orbit coupling": 3.593}, "structure_before_relaxing_A": {"symbols": ["O", "O", "O", "O", "O", "O", "O", "O", "O", "O", "O", "O", "Ta", "Ta", "Ta", "Ta", "K", "Ag", "K", "Ag"], "cell": [[5.593, 0.0, 0.0], [0.0, 5.593, 0.0], [0.0, 0.0, 7.921246]], "positions": [[1.258425, 1.538075, -0.198025], [4.054925, 1.258425, 0.198025], [1.538075, 4.334575, -0.198025], [4.334575, 4.054925, 0.198025], [0.279658, 0.0, 1.980311], [2.516842, 2.7965, 1.980311], [1.258425, 1.538075, 4.158648], [4.054925, 1.258425, 3.762598], [1.538075, 4.334575, 4.158648], [4.334575, 4.054925, 3.762598], [-0.279658, 0.0, 5.940934], [3.076158, 2.7965, 5.940934], [0.0, 0.0, 0.0], [2.7965, 2.7965, 0.0], [0.0, 0.0, 3.960623], [2.7965, 2.7965, 3.960623], [2.7965, 0.0, 1.980311], [0.0, 2.7965, 1.980311], [2.7965, 0.0, 5.940934], [0.0, 2.7965, 5.940934]]}, "structure_after_relaxing_A": {"symbols": ["O", "O", "O", "O", "O", "O", "O", "O", "O", "O", "O", "O", "Ta", "Ta", "Ta", "Ta", "K", "Ag", "K", "Ag"], "cell": [[5.593, 0.0, 0.0], [0.0, 5.593, 0.0], [0.0, 0.0, 7.96322]], "positions": [[1.401157, 1.395328, 7.963657], [4.194508, 1.397994, -0.000295], [1.398492, 4.195006, 7.963514], [4.191843, 4.197672, -0.000437], [-0.000373, 2.6e-05, 1.990805], [2.797036, 2.796707, 1.990805], [1.401157, 1.395328, 3.981172], [4.194508, 1.397994, 3.981905], [1.398492, 4.195006, 3.981315], [4.191843, 4.197672, 3.982047], [5.593373, -2.6e-05, 5.972415], [2.795964, 2.796293, 5.972415], [0.0, -0.0, 0.0], [2.7965, 2.7965, 0.0], [0.0, -0.0, 3.98161], [2.7965, 2.7965, 3.98161], [2.796568, 9.7e-05, 1.990805], [-0.000163, 2.79687, 1.990805], [2.796432, -9.7e-05, 5.972415], [0.000163, 2.79613, 5.972415]]}}], "superlattice": {"thicknesses_A": {"CaSnO₃": 21.7, "K₀.₅Ag₀.₅TaO₃": 25.9}, "atoms_held": [1, 3, 6, 8, 11, 14, 17, 20, 23, 26, 29, 31, 34, 36, 39, 42, 45, 48, 51, 53, 56, 59, 63, 66, 70, 73, 76, 79, 82, 85, 89, 92, 95, 98, 102, 105, 108, 111, 115, 118], "structure_before_relaxing_A": {"symbols": ["O", "O", "O", "O", "O", "O", "O", "O", "O", "O", "O", "O", "O", "O", "O", "O", "O", "O", "O", "O", "O", "O", "O", "O", "O", "O", "O", "O", "O", "O", "O", "O", "O", "Sn", "Sn", "Sn", "Sn", "Sn", "Sn", "Sn", "Sn", "Sn", "Sn", "Sn", "Ca", "Ca", "Ca", "Ca", "Ca", "Ca", "Ca", "Ca", "Ca", "Ca", "Ca", "O", "O", "O", "O", "O", "O", "O", "O", "O", "O", "O", "O", "O", "O", "O", "O", "O", "O", "O", "O", "O", "O", "O", "O", "O", "O", "O", "O", "O", "O", "O", "O", "O", "O", "O", "O", "O", "O", "O", "Ta", "Ta", "Ta", "Ta", "Ta", "Ta", "Ta", "Ta", "Ta", "Ta", "Ta", "Ta", "Ta", "K", "K", "K", "Ag", "Ag", "Ag", "K", "K", "K", "K", "Ag", "Ag", "Ag"], "cell": [[5.593, 0.0, 0.0], [0.0, 5.593, 0.0], [0.0, 0.0, 47.612194]], "positions": [[1.115917, 1.671458, 47.187388], [1.115917, 1.671458, 7.477641], [1.115917, 1.671458, 15.380088], [3.912417, 1.125042, 8.327254], [3.912417, 1.125042, 16.229701], [1.680583, 4.467958, 47.187388], [1.680583, 4.467958, 7.477641], [1.680583, 4.467958, 15.380088], [4.477083, 3.921542, 8.327254], [4.477083, 3.921542, 16.229701], [0.5728, 0.207609, 1.975612], [0.5728, 0.207609, 9.878059], [0.5728, 0.207609, 17.780506], [2.2237, 3.004109, 1.975612], [2.2237, 3.004109, 9.878059], [2.2237, 3.004109, 17.780506], [1.115917, 1.671458, 4.376031], [1.115917, 1.671458, 12.278478], [1.115917, 1.671458, 20.180925], [3.912417, 1.125042, 3.526417], [3.912417, 1.125042, 11.428864], [3.912417, 1.125042, 19.331311], [1.680583, 4.467958, 4.376031], [1.680583, 4.467958, 12.278478], [1.680583, 4.467958, 20.180925], [4.477083, 3.921542, 3.526417], [4.477083, 3.921542, 11.428864], [4.477083, 3.921542, 19.331311], [5.0202, 5.385391, 5.926836], [5.0202, 5.385391, 13.829283], [3.3693, 2.588891, 5.926836], [3.3693, 2.588891, 13.829283], [3.3693, 2.588891, 21.73173], [-0.0, -0.0, -0.0], [-0.0, -0.0, 7.902447], [-0.0, -0.0, 15.804894], [2.7965, 2.7965, 7.902447], [2.7965, 2.7965, 15.804894], [-0.0, -0.0, 3.951224], [-0.0, -0.0, 11.853671], [-0.0, -0.0, 19.756118], [2.7965, 2.7965, 3.951224], [2.7965, 2.7965, 11.853671], [2.7965, 2.7965, 19.756118], [2.860083, 5.322773, 1.975612], [2.860083, 5.322773, 9.878059], [2.860083, 5.322773, 17.780506], [5.529417, 2.526273, 1.975612], [5.529417, 2.526273, 9.878059], [5.529417, 2.526273, 17.780506], [2.732917, 0.270227, 5.926836], [2.732917, 0.270227, 13.829283], [0.063583, 3.066727, 5.926836], [0.063583, 3.066727, 13.829283], [0.063583, 3.066727, 21.73173], [1.401157, 1.395328, 23.722971], [1.401157, 1.395328, 31.686191], [1.401157, 1.395328, 39.649411], [4.194508, 1.397994, 23.722239], [4.194508, 1.397994, 31.685459], [4.194508, 1.397994, 39.648679], [4.194508, 1.397994, 47.611899], [1.398492, 4.195006, 23.722828], [1.398492, 4.195006, 31.686048], [1.398492, 4.195006, 39.649268], [4.191843, 4.197672, 23.722097], [4.191843, 4.197672, 31.685317], [4.191843, 4.197672, 39.648537], [4.191843, 4.197672, 47.611757], [5.592627, 2.6e-05, 25.713339], [5.592627, 2.6e-05, 33.676559], [5.592627, 2.6e-05, 41.639779], [2.797036, 2.796707, 25.713339], [2.797036, 2.796707, 33.676559], [2.797036, 2.796707, 41.639779], [1.401157, 1.395328, 27.703706], [1.401157, 1.395328, 35.666926], [1.401157, 1.395328, 43.630146], [4.194508, 1.397994, 27.704439], [4.194508, 1.397994, 35.667659], [4.194508, 1.397994, 43.630879], [1.398492, 4.195006, 27.703849], [1.398492, 4.195006, 35.667069], [1.398492, 4.195006, 43.630289], [4.191843, 4.197672, 27.704581], [4.191843, 4.197672, 35.667801], [4.191843, 4.197672, 43.631021], [0.000373, 5.592974, 21.731729], [0.000373, 5.592974, 29.694949], [0.000373, 5.592974, 37.658169], [0.000373, 5.592974, 45.621389], [2.795964, 2.796293, 29.694949], [2.795964, 2.796293, 37.658169], [2.795964, 2.796293, 45.621389], [-0.0, -0.0, 23.722534], [-0.0, -0.0, 31.685754], [-0.0, -0.0, 39.648974], [2.7965, 2.7965, 23.722534], [2.7965, 2.7965, 31.685754], [2.7965, 2.7965, 39.648974], [2.7965, 2.7965, 0.0], [-0.0, -0.0, 27.704144], [-0.0, -0.0, 35.667364], [-0.0, -0.0, 43.630584], [2.7965, 2.7965, 27.704144], [2.7965, 2.7965, 35.667364], [2.7965, 2.7965, 43.630584], [2.796568, 9.7e-05, 25.713339], [2.796568, 9.7e-05, 33.676559], [2.796568, 9.7e-05, 41.639779], [5.592837, 2.79687, 25.713339], [5.592837, 2.79687, 33.676559], [5.592837, 2.79687, 41.639779], [2.796432, 5.592903, 21.731729], [2.796432, 5.592903, 29.694949], [2.796432, 5.592903, 37.658169], [2.796432, 5.592903, 45.621389], [0.000163, 2.79613, 29.694949], [0.000163, 2.79613, 37.658169], [0.000163, 2.79613, 45.621389]]}, "structure_after_relaxing_A": {"symbols": ["O", "O", "O", "O", "O", "O", "O", "O", "O", "O", "O", "O", "O", "O", "O", "O", "O", "O", "O", "O", "O", "O", "O", "O", "O", "O", "O", "O", "O", "O", "O", "O", "O", "Sn", "Sn", "Sn", "Sn", "Sn", "Sn", "Sn", "Sn", "Sn", "Sn", "Sn", "Ca", "Ca", "Ca", "Ca", "Ca", "Ca", "Ca", "Ca", "Ca", "Ca", "Ca", "O", "O", "O", "O", "O", "O", "O", "O", "O", "O", "O", "O", "O", "O", "O", "O", "O", "O", "O", "O", "O", "O", "O", "O", "O", "O", "O", "O", "O", "O", "O", "O", "O", "O", "O", "O", "O", "O", "O", "Ta", "Ta", "Ta", "Ta", "Ta", "Ta", "Ta", "Ta", "Ta", "Ta", "Ta", "Ta", "Ta", "K", "K", "K", "Ag", "Ag", "Ag", "K", "K", "K", "K", "Ag", "Ag", "Ag"], "cell": [[5.593, 0.0, 0.0], [0.0, 5.593, 0.0], [0.0, 0.0, 47.612194]], "positions": [[1.13136, 1.723241, 47.378093], [1.115917, 1.671458, 7.477641], [1.116536, 1.66546, 15.35626], [3.912417, 1.125042, 8.327254], [3.898051, 1.114563, 16.221378], [1.669932, 4.443744, 47.540509], [1.680583, 4.467958, 7.477641], [1.676236, 4.467812, 15.382992], [4.477083, 3.921542, 8.327254], [4.471218, 3.924939, 16.248699], [0.501083, 0.228174, 1.984752], [0.5728, 0.207609, 9.878059], [0.549854, 0.2216, 17.767945], [2.30923, 2.904005, 1.963094], [2.2237, 3.004109, 9.878059], [2.228928, 2.973883, 17.757444], [1.111318, 1.676457, 4.379726], [1.115917, 1.671458, 12.278478], [1.022193, 1.716815, 20.127653], [3.887151, 1.110292, 3.546511], [3.912417, 1.125042, 11.428864], [3.91449, 1.155947, 19.345299], [1.682546, 4.4771, 4.329582], [1.680583, 4.467958, 12.278478], [1.53945, 4.364646, 20.052226], [4.479076, 3.914959, 3.516124], [4.477083, 3.921542, 11.428864], [4.398036, 3.953567, 19.426346], [5.018479, 5.380035, 5.927662], [5.0202, 5.385391, 13.829283], [3.369468, 2.594165, 5.929528], [3.3693, 2.588891, 13.829283], [3.188623, 2.812343, 21.801568], [-0.009306, -0.002983, -0.00106], [0.0, 0.0, 7.902447], [-0.007622, 0.00774, 15.800306], [2.7965, 2.7965, 7.902447], [2.793678, 2.791435, 15.797927], [-0.019846, 0.010948, 3.955935], [0.0, 0.0, 11.853671], [-0.008898, 0.007901, 19.735749], [2.802, 2.795504, 3.959663], [2.7965, 2.7965, 11.853671], [2.736321, 2.769184, 19.744126], [2.816248, 5.35511, 1.961598], [2.860083, 5.322773, 9.878059], [2.83879, 5.314631, 17.778868], [5.539279, 2.572713, 1.924483], [5.529417, 2.526273, 9.878059], [5.517895, 2.559284, 17.831927], [2.725363, 0.269715, 5.91691], [2.732917, 0.270227, 13.829283], [0.062943, 3.066014, 5.93], [0.063583, 3.066727, 13.829283], [0.029651, 3.062257, 21.710304], [1.27634, 1.542336, 23.514761], [1.401157, 1.395328, 31.686191], [1.399048, 1.399276, 39.610214], [4.09054, 1.28952, 23.85113], [4.194508, 1.397994, 31.685459], [4.189575, 1.397062, 39.664137], [3.937801, 1.253577, 47.964655], [1.492026, 4.26955, 23.589569], [1.398492, 4.195006, 31.686048], [1.403597, 4.200238, 39.629758], [4.35342, 4.055923, 23.925435], [4.191843, 4.197672, 31.685317], [4.195653, 4.191959, 39.682675], [4.330032, 4.011469, 48.009948], [5.721655, 0.053319, 25.725369], [5.592627, 2.6e-05, 33.676559], [5.658807, 0.0324, 41.638135], [2.638027, 2.778416, 25.720075], [2.797036, 2.796707, 33.676559], [2.707512, 2.775387, 41.638212], [1.391134, 1.414092, 27.78867], [1.401157, 1.395328, 35.666926], [1.380139, 1.43427, 43.734568], [4.183738, 1.391848, 27.667056], [4.194508, 1.397994, 35.667659], [4.166718, 1.368359, 43.562959], [1.418873, 4.218971, 27.756882], [1.398492, 4.195006, 35.667069], [1.449519, 4.229342, 43.681128], [4.20971, 4.18779, 27.635185], [4.191843, 4.197672, 35.667801], [4.232779, 4.160925, 43.490997], [-0.252547, 5.455905, 21.825875], [-0.029841, 5.584713, 29.69673], [0.000373, 5.592974, 37.658169], [-0.161915, 5.495028, 45.587443], [2.84058, 2.807238, 29.695325], [2.795964, 2.796293, 37.658169], [3.039426, 2.832746, 45.637663], [-0.002447, 0.09216, 23.734896], [0.0, 0.0, 31.685754], [0.007143, 0.001309, 39.661301], [2.840069, 2.867259, 23.731532], [2.7965, 2.7965, 31.685754], [2.792597, 2.794069, 39.642053], [2.73554, 2.812768, -0.028411], [0.011648, 0.003567, 27.711466], [0.0, 0.0, 35.667364], [-0.005505, 0.008378, 43.650802], [2.792869, 2.794845, 27.709557], [2.7965, 2.7965, 35.667364], [2.80852, 2.811454, 43.607243], [2.80518, -0.0024, 25.749361], [2.796568, 9.7e-05, 33.676559], [2.798598, 0.001512, 41.632008], [5.620671, 2.821075, 25.775756], [5.592837, 2.79687, 33.676559], [5.598664, 2.795153, 41.634984], [2.778417, 5.712141, 21.734903], [2.801614, 5.594325, 29.703496], [2.796432, 5.592903, 37.658169], [2.785164, 5.647374, 45.583636], [-0.005131, 2.800528, 29.711686], [0.000163, 2.79613, 37.658169], [-0.025035, 2.831591, 45.576235]]}}, "run_times": ["r²SCAN relaxation of a strained layer in the DFT code, 4 runs (20 atoms): 44 to 69 s each on 16 vCPUs (AMD EPYC, Intel Xeon).", "r²SCAN bands and permittivity of a strained layer in the DFT code, 2 runs (20 atoms): 80 to 156 s each on 16 vCPUs (AMD EPYC, Intel Xeon).", "r²SCAN, HSE06, dielectric-dependent hybrid and spin–orbit levels of a strained layer in the DFT code, 2 runs (20 atoms): 88 to 230 s each on 16 vCPUs (AMD EPYC, Intel Xeon).", "r²SCAN relaxation of the superlattice (120 atoms): 307 s on 16 vCPUs (Intel Xeon)."]}